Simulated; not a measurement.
{"material": "amorphous Sb₁₈Se₅₁Te₃₁", "nominal_atomic_percent": {"Sb": 18.0, "Se": 51.0, "Te": 31.0}, "how_its_cells_were_made": "A learned potential (a NEP) cooled 6 melts of about 100 atoms (starting temperature 1200 K) at 0.7 K/ps, under 0.3 GPa, and another, PET-MAD, annealed them. VASP, in r²SCAN+rVV10 without spin, then relaxed each glass's atoms and volume at 0 K. The melts were cooled under a load, which was chosen to bring six trial glasses near their measured densities. So fast a quench leaves more disorder than a real glass has, and the composition may really crystallise or unmix.", "cell": "Number 3 of 6. One cell's values scatter about the glass's.", "atoms_in_the_cell": {"Sb": 18, "Se": 51, "Te": 31}, "structure": {"method": "A learned potential's quench, last relaxed in r²SCAN+rVV10 by our DFT code.", "cubic_cell_side_angstrom": 14.723, "positions_angstrom": {"Sb": [[6.08, 3.6, 12.98], [0.36, 11.31, 8.14], [12.01, 8.58, 11.48], [1.14, 3.69, 8.63], [6.14, 2.96, 4.17], [0.88, 10.32, 4.74], [5.85, 8.03, 11.12], [5.72, 0.1, 1.82], [4.38, 4.82, 9.61], [3.54, 7.47, 14.6], [9.51, 8.06, 8.1], [14.3, 3.31, 5.09], [8.58, 6.46, 4.78], [2.25, 5.58, 2.87], [14.37, 14.63, 14.14], [0.94, 6.56, 11.42], [12.6, 5.57, 8.12], [8.35, 4.33, 9.64]], "Se": [[13.11, 11.17, 2.86], [13.27, 13.19, 8.46], [8.73, 12.25, 0.13], [13.83, 9.71, 6.5], [1.69, 14.56, 1.69], [10.83, 7.08, 6.01], [0.58, 5.2, 6.58], [9.37, 1.2, 1.78], [2.16, 5.31, 0.29], [2.44, 8.86, 1.91], [6.31, 2.71, 10.53], [8.7, 0.26, 9.64], [13.26, 10.88, 11.76], [4.64, 5.67, 12.4], [8.46, 5.03, 12.3], [4.08, 3.78, 7.14], [7.39, 0.5, 13.36], [11.14, 9.91, 8.77], [4.8, 13.32, 13.5], [10.54, 6.24, 9.78], [14.11, 8.07, 9.95], [5.95, 10.07, 13.05], [1.89, 8.56, 12.79], [4.11, 12.31, 9.7], [7.21, 9.83, 9.54], [4.55, 13.76, 3.97], [1.01, 13.17, 12.34], [0.6, 2.31, 13.41], [12.91, 1.14, 2.54], [7.01, 9.41, 5.1], [12.84, 14.64, 11.88], [9.73, 9.02, 3.15], [2.5, 6.83, 9.23], [1.45, 3.14, 3.3], [0.74, 1.41, 7.48], [8.28, 4.08, 6.12], [11.79, 3.09, 7.56], [12.11, 3.42, 13.92], [6.43, 6.32, 8.92], [7.39, 4.12, 2.1], [1.66, 12.36, 6.13], [13.63, 4.11, 10.04], [4.77, 2.52, 1.9], [9.48, 5.11, 2.74], [13.27, 7.37, 13.58], [4.78, 9.36, 7.35], [5.65, 6.84, 2.59], [14.71, 6.81, 3.42], [8.13, 7.37, 12.36], [8.84, 12.74, 6.9], [7.83, 0.33, 3.39]], "Te": [[5.65, 12.8, 7.69], [7.35, 11.73, 4.15], [3.37, 9.69, 9.48], [4.72, 9.03, 3.39], [11.19, 14.2, 1.49], [11.41, 12.6, 12.29], [12.83, 5.07, 3.43], [3.42, 1.26, 10.49], [9.86, 12.49, 9.31], [10.83, 12.3, 5.35], [12.54, 14.24, 6.24], [14.45, 11.27, 0.64], [11.44, 5.86, 14.5], [3.03, 1.67, 13.25], [7.72, 11.26, 11.59], [14.69, 14.46, 3.71], [10.41, 2.86, 5.44], [0.99, 0.06, 9.74], [9.92, 2.17, 13.3], [6.74, 11.34, 1.46], [3.48, 0.96, 5.23], [4.89, 5.32, 5.18], [2.95, 8.38, 5.79], [12.25, 8.73, 2.95], [3.06, 11.65, 12.76], [6.2, 14.05, 11.46], [8.88, 8.26, 0.81], [10.35, 10.18, 14.34], [2.15, 12.01, 1.78], [5.23, 0.78, 7.45], [10.33, 2.02, 10.47]]}}, "density": {"method": "The volume that VASP's r²SCAN+rVV10 gave after the learned potential's quench.", "known_error": "It was about 4% under the measured density in 32 chalcogenide glasses and films.", "g_per_cm3": 5.29}, "thermal_conductivity": {"method": "Calculated by the harmonic theory of Allen and Feldman, in r²SCAN+rVV10 without spin, by our plane-wave PAW DFT code. That relaxed the cell's atoms again at its volume, to 0.003 eV/Å, and found its force constants by perturbation theory, at 300 eV and Γ. They were interpolated to 4×4×4 wavevectors, with the long-ranged forces of the Born charges. A mode's diffusivity sums its couplings to the others by the heat flux, and we gave that sum's delta function a Gaussian's standard deviation of 0.3 meV, which is four spacings of the lower half of the modes. The modes have Bose–Einstein statistics, and the structure is frozen at every temperature. Anharmonicity, the long free paths of sound waves, any electrons' heat and a film's interfaces are left out.", "known_error": "It usually reads low, and it failed its check on changes. For about 35 chalcogenide glasses and films at room temperature, it gave a median of about 0.75 of the measured value, and 0.6 to 1.15 for eight in ten. Most bulk selenides read about 0.7, as did Ge₂Sb₂Te₅, the best-measured film, while one laboratory's films and two Te-rich glasses mostly read high. It followed the changes among bulk Ge–Ga–Se glasses, but among like tellurides it did worse than assuming none. Other temperatures are unchecked, and many such glasses soften or crystallise below 600 K.", "at_300_k_w_per_m_k": 0.161, "along_x_y_and_z_at_300_k_w_per_m_k": [0.165, 0.163, 0.155], "by_temperature_w_per_m_k": {"100 K": 0.148, "150 K": 0.156, "200 K": 0.159, "250 K": 0.16, "300 K": 0.161, "400 K": 0.162, "500 K": 0.162, "600 K": 0.163}}, "run_times": ["r²SCAN+rVV10 relaxation, perturbation theory with a field and Allen–Feldman sums in our DFT code (100 atoms): 1,416 s on 16 vCPUs (AMD EPYC)."]}